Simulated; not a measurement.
{"formula": "MgTe", "space_group": "P6_3mc", "property": "an insulator's band gap by Slater's half-occupation idea, a semilocal stand-in for GW", "method": {"name": "the DFT-1/2 method, starting from the crystal as relaxed in r²SCAN+rVV10", "program": "VASP 6.6.1; Quantum ESPRESSO 7.5 for the free atoms' tabulated potentials", "run_in": "PBEsol-1/2", "in_general": "Ferreira, Marques and Teles's method (2008) adds to PBEsol the change in an atom's potential on losing half an electron, cut off to give the widest gap. It is self-consistent, without spin–orbit coupling. Against Tran and Blaha's measured gaps (2017), ours average 0.3 eV too wide for 32 semiconductors (at worst 1.0), and too narrow for five wide-gap oxides (0.5), seven wide-gap halides (1.0), and copper(I) oxide and halides (0.9). Quantum ESPRESSO's atomic code gives that change in the potential, and VASP the levels. Our own scripts trim the change, add it to the PAW data, choose the shells and radii, and find the band edges.", "caveats": ["Its base functional and its rule for d shells were kept here partly because the alternatives overshot measured gaps further, and this crystal may have been among those compared."]}, "values": {"band_gap_in_PBEsol-1/2_in_eV": 4.01, "excess_of_the_least_direct_gap_over_the_band_gap_in_PBEsol-1/2_in_eV": 0}, "structure": {"cell": {"a": 4.559, "c": 7.426}, "sites": [["Mg", "2b", "1/3", "2/3", 0], ["Te", "2b", "1/3", "2/3", 0.3762]], "relaxed_in": "r²SCAN+rVV10", "starting_structure": "a measured one from the Crystallography Open Database"}, "notes_on_the_results": {"notes": ["Band gap in PBEsol-1/2, by VASP, on the structure that r²SCAN+rVV10 gave: 4.01 eV, direct, at Γ.", "In plain PBEsol, the valence top's projection on the atoms' orbitals is 97% Te p. Half an electron was taken from Te 5p.", "The radius was scanned on a coarser k-mesh, where plain PBEsol gives a gap of 2.39 eV. With Te 5p's potential cut off at 1.81, 2.12 and 2.47 Å, the gap is 3.49, 3.95 and 3.92 eV, so 2.27 Å was taken, at the peak of a curve through those.", "With the correction, the projection is 98% Te p at the valence top, and 57% Te s and 43% Mg s at the conduction bottom. Only 37% of the bottom projects on the atoms' orbitals, so much of it lies outside their spheres, which those shares don't show.", "Band gap in r²SCAN+rVV10 itself, by our DFT code in the ground state: 3.16 eV, direct, at Γ."]}, "run_times": {"this_calculation": ["VASP, PBEsol-1/2 ground state and band-edge search, with the coarser runs that choose the correction (4 atoms, 75 k-points): 45 s on 16 vCPUs (AMD EPYC)."]}}